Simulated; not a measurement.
{"formula": "La5AuS4", "space_group": "C2/m", "property": "Mössbauer parameters", "of": {"nucleus": "197Au"}, "method": {"name": "r²SCAN+rVV10", "program": "dft", "known_error": "Those of linear gold(I) were 11 to 38% too small, and those of square-planar gold(III) up to 1.9 mm/s off, most of all where the measured one is near zero."}, "notes": ["Spin–orbit coupling is left out, which can move the gradients at and beside Au. In our tests it moved some heavy elements' by next to nothing, and Bi's in Bi₂Se₃ by over half.", "The line was fitted to shifts from −1.47 to +2.45 mm/s, so one outside that range may be further off."], "values": {"sites": {"Au": {"isomer_shift_mm_per_s": null, "quadrupole_splitting_mm_per_s": 1.04, "Vzz_1e21_V_per_m2": 9.22, "asymmetry": 0.65, "Vzz_axis": "along b"}}}, "structure": {"cell": {"a": 14.041, "b": 4.162, "c": 10.331, "beta": 119.75}, "sites": [["La", "2a", 0, 0, 0], ["La", "4i", 0.2028, 0, 0.809], ["La", "4i", 0.3944, 0, 0.6034], ["Au", "2c", 0, 0, 0.5], ["S", "4i", 0.2018, 0, 0.2953], ["S", "4i", 0.4021, 0, 0.1001]], "relaxed_in": "r²SCAN+rVV10", "starting_structure": "a calculated one from the Alexandria database"}, "ground_state": {"method": "r²SCAN+rVV10", "program": "dft", "energy_above_hull_meV_per_atom": 47, "magnetic_order": "none"}, "notes_on_the_results": {"notes": ["The parameters are for atoms at rest. Velocities are for the γ ray of 77.3 keV. The splitting has the sign of eQVzz, for the ground level's tabulated quadrupole moment Q of +547 mb (Stone, IAEA, INDC(NDS)-0833, 2021).", "At Au the isomer shift comes out as +9.04 mm/s.", "At Au, a coarser mesh of k-points changes the quadrupole splitting by 0.06 mm/s.", "By Löwdin's projections in the DFT code, Au's d orbitals hold 9.54 electrons, and dxy + dx²−y² − (dxz + dyz)/2 − dz² is −0.01, with z along the axis of Vzz. These counts move charge from anions to cations, so they compare only between sites with like neighbours, and to about 0.03 electron. A positive imbalance makes Vzz more positive, but uneven p orbitals, which aren't counted, often outweigh it.", "The isomer shift is against a source in Pt, from the density at the nucleus by a straight line that is fitted to the measured shifts of 12 sites. It misses those by nearly a fifth of their range, so the shift isn't given as a value."]}, "run_times": {"this_property": ["r²SCAN+rVV10 single point with electric field gradients (10 atoms, 1,600 k-points): 91 s on 16 vCPUs (Intel Xeon).", "r²SCAN+rVV10 single point with electric field gradients on a coarser k-mesh as a check (10 atoms, 735 k-points): 86 s on 4 vCPUs (Intel Xeon).", "r²SCAN+rVV10 single point (10 atoms, 400 k-points): 21 s on 16 vCPUs (AMD EPYC).", "Together these used 36 vCPU-minutes."]}}